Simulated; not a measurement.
{"formula": "SrLa2HfO6", "space_group": "R3", "property": "lattice thermal conductivity", "of": {"temperature_K": 300}, "method": {"name": "the phonons' Boltzmann equation with three-phonon, four-phonon and isotope scattering, and wave-like tunnelling between branches, on forces from r²SCAN", "program": "The DFT code, phono3py 4.13 and FourPhonon 1.3, with our own scripts for the force constants", "known_error": "In our test of r²SCAN near 300 K on 44 crystals that are bonded in three dimensions, it lay typically 13% above single crystals' measured values and 50% above polycrystals', and one in ten was off by a factor of 2."}, "notes": ["The crystal is taken as perfectly ordered, and any mixing of its elements on one kind of site, as in a solid solution, would usually lower the conductivity, and greatly if their masses differ widely.", "The conductivity is a mean over directions, for the perfect lattice as it is at 0 K, whether or not that survives to this temperature.", "The force constants were fitted to the forces in 142 randomly displaced supercells, with Born charges found by perturbation theory with r²SCAN.", "The strongest bonds set the cubic forces' share, which says little of a loosely held atom.", "The carriers' medians are weighted by the heat that each mode carries, and that of the free path needn't be the product of the other two. These medians follow whichever modes still carry the heat, so more scattering can raise them.", "Branches are counted from the lowest at each wavevector.", "The phonons' mesh has 729 wavevectors, and a listed mode's share of the heat is that of all its equivalent wavevectors together. The modes nearest Γ also stand for the longer waves that the mesh misses, so their shares, and those of the lowest frequencies, depend on the mesh.", "Tunnelling between branches is in the conductivity, and is left out of the shares of the heat and of the medians.", "An element's sites are numbered in the order in which the structure lists them.", "Wavevectors q are in the reciprocal axes of the conventional cell.", "The values leave out spin–orbit coupling.", "The remaining notes are on the crystal's structure and ground state.", "The gap in r²SCAN is typically 20 to 30% too narrow, by our tests."], "values": {"conductivity_W_per_m_K": 4.5, "conductivity_by_axis_W_per_m_K": {"a": 5.0, "b": 5.0, "c": 3.5}, "isotopically_pure_conductivity_W_per_m_K": 4.5, "conductivity_in_100_nm_grains_W_per_m_K": 2.8, "conductivity_by_axis_within_one_100_nm_grain_W_per_m_K": {"a": 3.1, "b": 3.1, "c": 2.2}, "frequency_below_which_heat_is_carried_in_100_nm_grains_cm-1": {"50%": 56, "90%": 150}, "percent_of_heat_by_the_lowest_three_branches_in_100_nm_grains": 73, "lattice_thermal_diffusivity_mm2_per_s": 2.1, "isochoric_heat_capacity_MJ_per_m3_K": 2.19, "heat_carriers": {"median_free_path_nm": 69, "median_speed_km_per_s": 2.6, "median_lifetime_ps": 19, "percent_of_heat_capacity_that_carries_half_the_heat": 0.49}, "frequency_below_which_heat_is_carried_cm-1": {"50%": 45, "90%": 126}, "percent_of_heat_by_frequency_cm-1": {"0 to 20": 4, "20 to 40": 28, "40 to 60": 36, "60 to 80": 14, "80 to 100": 4, "100 to 120": 3, "120 to 140": 2, "140 to 160": 3, "over 160": 5}, "percent_of_heat_by_branch": {"1": 19, "2": 33, "3": 31, "4": 2, "5": 2, "6": 2, "7 to 30": 10}, "modes_that_carry_the_most_heat": [{"branch": 3, "at": "q = (1/9, 0, 0)", "equivalent_wavevectors": 6, "frequency_cm-1": 41, "speed_km_per_s": 5.6, "lifetime_ps": 37, "percent_of_heat": 10.2}, {"branch": 2, "at": "q = (1/9, 0, 0)", "equivalent_wavevectors": 6, "frequency_cm-1": 22, "speed_km_per_s": 3.0, "lifetime_ps": 78, "percent_of_heat": 6.2}, {"branch": 3, "at": "q = (1/9, 0, 1/3)", "equivalent_wavevectors": 6, "frequency_cm-1": 51, "speed_km_per_s": 5.0, "lifetime_ps": 23, "percent_of_heat": 4.6}, {"branch": 2, "at": "q = (0, 1/9, 1/3)", "equivalent_wavevectors": 6, "frequency_cm-1": 28, "speed_km_per_s": 3.0, "lifetime_ps": 49, "percent_of_heat": 3.5}, {"branch": 3, "at": "q = (0, 1/9, 1/3)", "equivalent_wavevectors": 6, "frequency_cm-1": 50, "speed_km_per_s": 4.8, "lifetime_ps": 18, "percent_of_heat": 3.4}, {"branch": 1, "at": "q = (1/9, 0, 0)", "equivalent_wavevectors": 6, "frequency_cm-1": 17, "speed_km_per_s": 2.4, "lifetime_ps": 62, "percent_of_heat": 3.1}, {"branch": 3, "at": "q = (0, 0, 1/3)", "equivalent_wavevectors": 2, "frequency_cm-1": 31, "speed_km_per_s": 4.0, "lifetime_ps": 52, "percent_of_heat": 2.8}, {"branch": 3, "at": "q = (1/9, 1/9, 0)", "equivalent_wavevectors": 6, "frequency_cm-1": 69, "speed_km_per_s": 5.0, "lifetime_ps": 14, "percent_of_heat": 2.5}], "heat_capacity_weighted_anharmonic_linewidth_percent_of_frequency": 3.0, "cubic_forces_at_classical_thermal_displacements_percent_of_harmonic": 15, "four_phonon_percent_of_heat_carrying_phonons_scattering": 4, "tunnelling_percent_of_conductivity": 7}, "structure": {"cell": {"a": 6.019, "c": 15.192}, "sites": [["Sr", "3a", 0, 0, 0], ["La", "3a", 0, 0, 0.228], ["La", "3a", 0, 0, 0.7294], ["Hf", "3a", 0, 0, 0.5098], ["O", "9b", 0.0538, 0.3409, 0.1129], ["O", "9b", 0.0648, 0.6626, 0.2699]], "relaxed_in": "r²SCAN", "starting_structure": "a calculated one from the Alexandria database"}, "ground_state": {"method": "r²SCAN", "program": "dft", "energy_above_hull_meV_per_atom": 75, "magnetic_order": "none"}, "notes_on_the_results": {"notes": ["The conductivity would be 4% higher without four-phonon scattering, and unchanged in the relaxation-time approximation.", "Our own correction for the longest sound waves, which phono3py's mesh samples poorly, gives 16% of the conductivity.", "The grains' walls are taken to scatter every phonon. The conductivity in grains includes 0.33 W/(m K) of tunnelling, which was calculated again with the walls' scattering added to the modes' widths. The values by axis within one grain include tunnelling.", "Tunnelling isn't calculated again for the mean values without four-phonon scattering and with one isotope of each element, but is held at 0.33 W/(m K).", "By the fitted force constants, the lowest optical mode at Γ is 107 cm⁻¹, moving the atoms mostly along c, with 68% of its kinetic energy on La (57% on La1 and 11% on La2) and 22% on Hf; and the lowest mode of the waves that double the cell, at q = (1/2, 0, 1/2), is 48 cm⁻¹, with 41% of its kinetic energy on La (28% on La2 and 13% on La1), 25% on O (15% on O2), 19% on Hf and 16% on Sr. A mode can be low because its atoms are heavy, so these shares needn't show which atom is held most loosely.", "A separate calculation of its harmonic spectrum, by frozen waves, found no imaginary mode at its own wavevectors."]}, "run_times": {"this_property": ["Drawing of randomly displaced supercells: 1 s on 4 vCPUs (AMD EPYC).", "r²SCAN single point, 132 runs: from 9 s (30 atoms, 4 k-points) to 30 s (50 atoms, 4 k-points) on 4 vCPUs (AMD EPYC), summing to 40 min.", "r²SCAN single point, 14 runs (50 atoms): from 7 s (2×2×2 k-mesh) to 15 s (12 k-points) on 16 vCPUs (AMD EPYC), summing to 2.5 min.", "r²SCAN DFPT permittivity and Born charges with their ground state (10 atoms, 4×4×4 k-mesh, further k-points of its own for the field's response): 11 s on 16 vCPUs (AMD EPYC).", "phono3py and FourPhonon, phonon Boltzmann transport with three-phonon scattering and randomly sampled four-phonon processes, after a fit of force constants to given forces (10 atoms, 729 three-phonon q-points): 3.4 min on 16 vCPUs (AMD EPYC).", "Together these used 4.3 vCPU-hours."]}}